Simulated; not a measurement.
{"formula": "CeRhC2", "space_group": "P4_3", "property": "orbital make-up of the electronic states", "method": {"name": "r²SCAN, with Löwdin's projections of the states", "program": "our DFT code", "known_error": "In our tests on 61 crystals, our DFT code and VASP agreed within 0.05 eV on a centre and 1 point on a share nine times in ten, but another choice of orbitals often changes a share by 10 to 60% of itself, and typically moves a centre by 0.1 eV, or by 0.3 for an early metal's d and 0.7 for a metal's p."}, "notes": ["Our DFT code projects the states on free atoms' orbitals, made orthogonal by Löwdin's method, and our own script averages over energy, so counts and shares are approximate.", "A shell's centre is the mean energy of the middle 80% of its filled states, over all its element's atoms, and its marks are the means around their 10% and 90% points. Its count includes its share of the bonds, so a formally empty shell has one too.", "Energies are from the Fermi level, and states are counted down to −12 eV, or −17 for Ce 5d and C 2p. A shell may have gaps between its marks, so its centre is a mean and needn't be a level. Weight in a distant band can pull a mark far out, and the centre too.", "Densities of states are of both spins, and are converged to about 5%, except beside narrow peaks and in dips. Those at the Fermi level are averaged over about 0.1 eV, so beside a steep edge they take in its tail.", "The rest of the states lies in shells that aren't named, such as most elements' outer s, or in no orbital, as between the atoms. Most metals' empty p shells aren't projected on, so their neighbours' counts and shares take in part of that weight.", "The d shell of Ce is wide enough to take in part of the neighbours' states, so its weight in the filled states and at the Fermi level can be too high.", "These states are calculated without spin–orbit coupling, which would split Ce 4f.", "The remaining notes are on the crystal's structure and ground state.", "r²SCAN leaves the 4f electron of trivalent Ce at the Fermi level, which can make an insulator a metal. A partly filled 4f shell has several states in r²SCAN, and a calculation can end in one that is up to 0.1 eV per atom above the lowest.", "r²SCAN can give a metal moments that are too large, or that the real one lacks, and can choose the wrong order."], "caution": "Some of these results are doubtful; see the notes after them.", "structure": {"cell": {"a": 3.921, "c": 15.307}, "sites": [["Ce", "4a", 0.1386, 0.1405, 0], ["Rh", "4a", 0.3469, 0.361, 0.4065], ["C", "4a", 0.1485, 0.6456, 0.8618], ["C", "4a", 0.3428, 0.3518, 0.5405]], "relaxed_in": "r²SCAN", "starting_structure": "a measured one from the Crystallography Open Database"}, "values": {"filled_shells": {"Ce 5d": {"electrons_per_atom": 1.8, "centre_eV": -3.65, "lower_mark_eV": -8.9, "upper_mark_eV": -1.0}, "Ce 4f": {"electrons_per_atom": 1.2, "centre_eV": -0.4, "lower_mark_eV": -2.5, "upper_mark_eV": -0.1}, "Rh 4d": {"electrons_per_atom": 8.0, "centre_eV": -3.11, "lower_mark_eV": -6.5, "upper_mark_eV": -1.3}, "C 2p": {"electrons_per_atom": 3.1, "centre_eV": -5.21, "lower_mark_eV": -9.9, "upper_mark_eV": -1.7}}, "states_at_the_fermi_level_per_eV_per_atom": 0.25, "mean_states_per_eV_per_atom_in_ranges_from_the_fermi_level": {"−1.5 to 0 eV": 0.49, "−0.3 to 0 eV": 0.85, "0 to 0.3 eV": 0.29, "0 to 1.5 eV": 1.2}, "shares_at_the_fermi_level_percent": {"Ce 4f": 84, "Ce 5d": 6, "Rh 4d": 6, "C 2p": 3, "the rest": 2}, "states_at_the_fermi_level_per_eV_per_atom_of_its_element": {"Ce 5d": 0.06, "Ce 4f": 0.85, "Rh 4d": 0.056, "C 2p": 0.015}}, "ground_state": {"method": "r²SCAN", "program": "our DFT code", "energy_above_hull_meV_per_atom": 0, "magnetic_order": "ferromagnetic", "kind_of_order_is_decided_in_this_method": false}, "notes_on_the_results": {"notes": ["Averaged over about 0.1 eV, the curve that gives the ranges' means has 0.448 at its own Fermi level, so the figures at the Fermi level depend much on how the states are smeared and sampled.", "Within 1.5 eV of the Fermi level the density of states, per eV and atom and averaged over about 0.1 eV, is highest (2.93) at the upper end of that range. Within 1.5 eV of the Fermi level it is lowest (0.16) at −0.45 eV.", "The remaining notes are on the crystal's structure and ground state.", "The magnetic order is undecided, since the lowest states are too close to rank with confidence."]}, "run_times": {"this_property": ["Our DFT code, r²SCAN single point with density of states (16 atoms, 243 k-points, 1,445-point k-mesh for the density of states, spin-polarised): 9.1 min on 16 vCPUs (AMD EPYC)."]}}